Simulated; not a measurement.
{"fragment": "SiFI3", "formula": "SiFI3", "face": "tetragonal MoSi₂(110)", "about": "Part of a network of reactions for the thermal atomic layer deposition of MoSi2 on itself. The slab was cut from the crystal at rev-vdW-DF2's lattice (a = 3.215, c = 7.867 Å), and is 6.8 Å thick, with its lowest 50% of atoms held and Mo and Si outermost. In rev-vdW-DF2 its surface energy is 8% above that of the lowest face that was tried, (112), at chemical potentials midway between those of the film's equilibria with its two neighbouring solids. In rev-vdW-DF2's tests of this slab with Cl, CO and an adatom, a finer k-mesh than the energies' moved an energy of adsorption by up to 0.005 eV (0.2%), a wider cell (where the site was the same) by 0.007 eV (0.3%), and more held layers by 0.04 eV (2.1%), where the percentages are of those energies' mean size. The film is taken to be this form of the crystal, though it may grow in another, or be amorphous.", "method": "Plane-wave PAW DFT. rev-vdW-DF2 made the structures and vibrations, from starts that learned potentials proposed, and r²SCAN+rVV10, optB88-vdW and RPBE are single points on those structures. optB88-vdW is close kin to rev-vdW-DF2, so their agreement shows little, and RPBE has no dispersion, so it binds large fragments too weakly. A star marks what is adsorbed. Each fragment is alone in its cell on a clean face, where a film that grows is crowded and rough. Energies are electronic, with no zero-point energy unless they say so. The slab is Mo28Si56, with its lowest 42 atoms held, in a cell of 1.25 nm² by 25 Å, with a dipole correction. Its k-mesh is 2×2 shifted for structures and 3×3 for energies, which are extrapolated from a Gaussian smearing of 0.2 eV. Each energy had a search for lower electronic states. rev-vdW-DF2's also tested for a magnet, and the other methods have spin only where it found one. Free molecules and solids were relaxed in rev-vdW-DF2 too, in cells and meshes of their own, and each method has one cutoff for them and the slab. Atoms count as bonded within 1.22 times the sum of their covalent radii plus 0.1 Å, and hollows of different stacking aren't told apart. Wavenumbers are with the slab held still, so by the reduced mass the stretch of a bond to one of its atoms is too low, by up to about half where that atom is much the lighter.", "search": "The learned potential PET-MAD relaxed 112 starts, which were made by bringing the free molecule down onto the face, and as that could put its centre on the slab, 72 more that were docked. It then tried 96 changes to the lowest. Another learned potential relaxed 144 more starts. DFT relaxed 2 of the proposed structures.", "known_errors": ["Against 9 binding energies of H, O and small molecules on Ru, Rh and Ir, derived from measurements, the mean absolute error was 0.33 eV (29% of the mean size) in rev-vdW-DF2, 0.49 (43%) in r²SCAN+rVV10, 0.33 (29%) in optB88-vdW and 0.29 (25%) in RPBE. In rev-vdW-DF2, all of them were too strong. RPBE's error is mostly that of NH₃ and two alkanes, which it binds too weakly or not at all. In rev-vdW-DF2, 7 differences between them of over 0.2 eV (0.61 on average) were 25% off, and 100% had the right sign. So rev-vdW-DF2 missed our pass mark (0.2 eV and 25%, with differences under 50% off and 85% right in sign). Trends between faces are barely tested. No measured case had a halogen, a precursor or a large ligand, or was on Mo or a compound.", "A random 75 early fragments were searched again, about three times as hard and from another seed. In rev-vdW-DF2 that found a state over 0.1 eV lower (3% of a mean formation energy) in 6 of them, by at most 0.8 eV. The larger ones among them had had about 50 to 65 starts on PET-MAD, where later ones have 112."], "first_starts_that_became_something_else_on_PET-MAD": {"SiFI2* + I*": 28, "SiF* + 3 I*": 16, "SiFI* + 2 I*": 1}, "adsorption_energy_eV": {"reaction": "SiFI3(g) → SiFI3*", "rev-vdW-DF2": -3.13, "r²SCAN+rVV10": -3.02, "optB88-vdW": -3.14, "RPBE": -1.46, "range": "1.68 eV, 63% of their mean size (0.12 eV without RPBE)", "signs": "agree"}, "formation_energy_eV": {"reaction": "HF(g) + SiH4(g) + 3 HI(g) → SiFI3* + 4 H2(g)", "rev-vdW-DF2": -6.3, "r²SCAN+rVV10": -6.35, "optB88-vdW": -6.41, "RPBE": -4.27, "range": "2.14 eV, 37% of their mean size (0.11 eV without RPBE)", "signs": "agree"}, "desorption": {"about": "Whole, by detailed balance with an ideal gas, assuming that every collision sticks with no barrier, on 15 sites a nm². It may react sooner. The adsorbate's atoms vibrate harmonically on a rigid slab, with imaginary modes and those under 50 cm⁻¹ raised to that, which understates the entropy of what is loosely bound.", "°C": [200, 300, 400], "rev-vdW-DF2_zero_point_change_on_adsorbing_eV": -0.0, "free_energy_of_adsorption_at_10_Pa_eV": {"rev-vdW-DF2": [-1.77, -1.49, -1.22], "r²SCAN+rVV10": [-1.65, -1.38, -1.11], "optB88-vdW": [-1.77, -1.5, -1.23], "RPBE": [-0.09, 0.18, 0.45]}, "log10_rate_constant_per_s": {"rev-vdW-DF2": [-15.2, -9.6, -5.7], "r²SCAN+rVV10": [-14.0, -8.6, -4.8], "optB88-vdW": [-15.3, -9.6, -5.7], "RPBE": [2.6, 5.1, 6.9], "range": [17.9, 14.7, 12.6], "range_without_RPBE": [1.3, 1.0, 0.9]}}, "in_rev-vdW-DF2": {"bonded": "Si to 1 Si; I to 1 Mo (×3)", "bonds_to_the_slab_Å": {"Si2–Si(s)": [2.55], "I3–Mo(s)": [2.84], "I4–Mo(s)": [2.86], "I5–Mo(s)": [2.84]}, "own_bonds_Å": {"F1–Si2": 1.63, "Si2–I3": 2.71, "Si2–I4": 2.71, "Si2–I5": 2.71}, "bader_charge_e": -0.6, "bader_charges_e": {"F1": -0.87, "Si2": 1.32, "I3": -0.35, "I4": -0.36, "I5": -0.35}, "work_function_eV": {"clean": 4.45, "with_it": 4.91}, "d_band_centre_of_the_bonded_atoms_when_clean_eV": -0.11, "largest_move_of_a_slab_atom_Å": 0.27, "wavenumbers_cm-1": "27 28 32 53 58 92 100 103 109 168 174 188 253 259 769", "poses_and_their_eV_above_it_on_the_structures_mesh": [["Si to 1 Si; I to 1 Mo (×3)", 0.0], ["F to 1 Mo; Si to 1 Si; I to 1 Mo (×2)", 0.81]], "structure_Å": "F1 0.00 0.00 4.45; Si2 0.02 -0.01 2.82; I3 -1.72 -2.09 2.78; I4 2.68 -0.52 2.81; I5 -0.82 2.57 2.78; Si(s) -0.03 0.00 0.27; Mo(s) -1.74 -2.01 -0.05; Mo(s) 2.60 -0.50 -0.04; Mo(s) -0.87 2.52 -0.06"}, "run_times": ["a search for a fragment's poses with the learned potential PET-MAD (89 atoms): 1,302 s on 16 vCPUs (Intel Xeon).", "relaxations with a learned potential, and not DFT (89 atoms): 24 s on one shared H100.", "rev-vdW-DF2 relaxation of a slab, 3 runs (84 to 89 atoms): 23 to 110 s each on 16 vCPUs (AMD EPYC, Intel Xeon).", "rev-vdW-DF2 single point on a slab, with a search for lower electronic states, 3 runs (84 to 89 atoms): 23 to 313 s each on 16 vCPUs (AMD EPYC, Intel Xeon).", "r²SCAN+rVV10 single point on a slab, with a search for lower electronic states, 2 runs (84 to 89 atoms): 89 to 180 s each on 16 vCPUs (AMD EPYC).", "optB88-vdW single point on a slab, with a search for lower electronic states, 2 runs (84 to 89 atoms): 34 to 100 s each on 16 vCPUs (AMD EPYC, Intel Xeon).", "RPBE single point on a slab, with a search for lower electronic states, 2 runs (84 to 89 atoms): 37 to 75 s each on 16 vCPUs (AMD EPYC, Intel Xeon).", "rev-vdW-DF2 force constants of an adsorbate by finite differences in the DFT code (89 atoms): 424 s on 16 vCPUs (AMD EPYC)."]}